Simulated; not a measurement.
{"title": "Selective deposition: Ru(EtCp)₂ [bis(ethylcyclopentadienyl)ruthenium] on a layer of the inhibitor SiMe₂(NMe₂)₂ [bis(dimethylamino)dimethylsilane] on amorphous TiO₂ with 4.1 OH per nm²", "layer": {"each_molecule_binds_by": "SiMe₂(NMe₂)₂ + H* → SiC₄H₁₂N* + C₂H₇N", "molecules_in_the_full_cell": 3, "molecules_per_nm2": 2.0, "note": "The layer is taken as given here, whether or not it would form and last at a process's temperature."}, "notation": "A star marks what is bound to the surface, and an inhibitor's group is written as its formula in square brackets.", "series": [{"series": "Selective deposition: Ru(EtCp)₂ [bis(ethylcyclopentadienyl)ruthenium] on a layer of SiMe₂(NMe₂)₂ [bis(dimethylamino)dimethylsilane] on each surface", "what_changes": "the surface"}, {"series": "Selective deposition: each precursor on a layer of SiMe₂(NMe₂)₂ [bis(dimethylamino)dimethylsilane] on amorphous TiO₂ with 4.1 OH per nm²", "what_changes": "the precursor"}, {"series": "Selective deposition: Ru(EtCp)₂ [bis(ethylcyclopentadienyl)ruthenium] on a layer of each inhibitor on amorphous TiO₂ with 4.1 OH per nm²", "what_changes": "the inhibitor"}], "method": {"slab": "The slab is a free film of fixed area, which a learned potential quenched from the melt and r²SCAN+rVV10 relaxed. Its lower part is held, and its back is bare. r²SCAN+rVV10 chose the places of three split water molecules on top, and found none of the potential's annealed forms lower. Learned potentials proposed the layer's packing. For this record DFT relaxed all but the 47 held atoms of the slab's 168 (Ti₃₆Si₃C₁₂H₃₉N₃O₇₅), in a periodic cell of 13.00 by 13.00 Å at 120° (1.46 nm²) that is 32.5 Å high. Those atoms and that height are the full layer's.", "dft": "Plane-wave PAW DFT, with a cutoff of 540 eV (around which the plane waves fade out), the Γ point alone, Gaussian smearing of 0.01 eV and a dipole correction. Each gas is one molecule in a box, at the same cutoff. Structures were converged on r²SCAN+rVV10's own forces, to 0.05 eV/Å, or at worst 0.1, unless a doubt says otherwise, by our optimiser, in which a learned potential only chooses the next point. Each energy is then a single point with a search for lower electronic states, magnetic ones included. The values in HSE06-D3(BJ), optB88-vdW and rev-vdW-DF2 are such single points on r²SCAN+rVV10's structures, and not those methods' own minima or saddles.", "search": "The structures were proposed by the potential PET-MAD (PET-MAD-S 1.6, learned from r²SCAN without spin), with D3(BJ) added. For binding, the whole precursor was dropped on the layer from up to 28 starts, and the lowest were briefly annealed with the layer. A reaction's own start counts as bound too, unless the potential's way in to it has a hump that would hinder it. A lower start behind such a hump is noted, or listed as a reaction if it binds by over 1.8 eV. Each search's energies count from the lowest, in DFT, of a few forms of the layer alone, among them any lower one that it had itself made. These reactions were searched, unless a note says otherwise: the sort that is fastest on the clean face and up to two others, at the roomiest places that the layer leaves, and the likeliest of a few sorts of attack on the inhibitor. For each, the precursor was lowered into the layer from up to 28 starts, held with its bonds half made, and annealed. The lowest structures were climbed to saddles, or scanned along those bonds. Where the top was low, the precursor was also drawn back out by stages, to look for a higher point on its way in. DFT then converged the best path's top and its products, but didn't follow the path between them. A saddle has a negative curvature in DFT along the reacting bonds, and may have soft unstable motions besides. Where none was reached, the top is a structure that springs held, without the springs' energy, which can lie above or below the true saddle. Where the way in has a top too, the values are for the one whose free energy at 500 K is estimated to be higher, and each rate takes whichever is higher by its own method and temperature. A second learned potential also annealed some of the best structures, and its structure is used where DFT found that clearly lower. A lower pose or path, or another reaction altogether, may exist.", "warnings": "The optimiser's points go through the program's interface for dynamics, which can warn of a trajectory's energy whenever the search jumps to an unrelated structure. A real change of electronic state at a given structure shows against its single point, and is then listed as a doubt.", "states": "All of these are r²SCAN+rVV10's, unless a key names another method. An atom's number is its place in the cell, and a bonded neighbour is any atom within about 1.3 times the sum of the covalent radii, which at a saddle can be a mere contact. Energies count from the surface before the step, with any arriving gas far away. A slab's gap and edges are those of the whole thin slab at its k-points, surface states and underside included, so they aren't the material's own. The dipole is the whole cell's, and is positive where its positive end is on top. The room above a site is the mean distance to the inhibitors' nearest heavy atom from points 1.5, 3 and 4.5 Å above it, each counted up to 6 Å. Positions are those of the precursor and the atoms that hold it, with the vacuum along +z.", "rates": "Rates are by transition-state theory, from each named method's energies on r²SCAN+rVV10's structures, with a value for each temperature. The spread is the range of the methods' logarithms. rev-vdW-DF2 and optB88-vdW are close kin, so their agreement shows little. Gases are ideal, with their translation, rigid rotation, symmetry number and spin. Estimated vibrations come from a rule of ours, which turns a gas's rigid motions into soft vibrations and is fitted to calculated ones, so their prefactors are only typical ones. On 919 calculated states, most of them outside that fit, it misses the free energy's thermal part by 12% on average (about 13-fold in a rate at 280 °C), and by far more with bulky ligands, so it's shifted to match a like calculated state where there is one. For a bulky precursor that is bonded or reacting on an insulator's layer, that shift instead comes from fits of ours to how tightly its structure is held, made on about 4,000 calculated states. With each face left out in turn, they miss those states' thermal part by 5% on average (about threefold in a rate at 250 °C). They're less sure in the most crowded states, and at a top that is no saddle. Every site is taken to cover 0.2 nm², to match the calculated one, to ignore its neighbours and to trap each molecule that strikes it while it's empty. Desorption follows from that by detailed balance. “At once” marks a constant over kT/h, about 10¹³ s⁻¹, where this theory fails and no spread is given. A reaction's rate is how fast an unreacted site is converted for good, if that were its only reaction. A product can fall back until its by-product leaves, or until a further step uses it up, which is assumed to take a second. Only the time that a site spends unreacted is counted, so a rate can exceed that step's. The rate includes the wait for a molecule, so it can't exceed the collisions, and methods that all reach that limit may still differ on the barrier. Tunnelling, other conformers and a weakly bound molecule's free gliding are left out, so the spread isn't the whole error. These are single steps on an ideal face, and not rates of growth."}, "known_errors": ["This method's transition states missed our check against measurements: r²SCAN+rVV10 put 18 of 19, mostly of small molecules on silicon and metals, lower against the gas than experiments do, and was off by 0.38 eV on average (76% of their mean size, or 3.7 decades in a rate at 250 °C), and rev-vdW-DF2 by 0.30 eV (59%). A second check judged r²SCAN+rVV10's mean errors by pass marks that we fixed beforehand. Its measurements are mostly of small molecules, and its desorptions mostly of weakly bound ones, near 200 K. The 55 free-energy barriers to desorption from metals were 22% off, mostly too high, which passes, but is no better than guessing one value for all (rev-vdW-DF2 was 30% off, mostly too low, and misses). Without Au and Ag r²SCAN+rVV10's error is 32%, which would miss. The 31 on bare oxides and graphite were 18% off, which passes (rev-vdW-DF2 was 29% off, and misses). The 20 prefactors of desorption were 1.5 decades off, mostly too high, which only just passes, but is no better than guessing one value for all. The 16 free-energy barriers to a first reaction on metals were 26% off, mostly too low, which misses (rev-vdW-DF2 was 26% off, mostly too low, and misses). The 14 free-energy barriers to a layer's decomposition on metals were 51% off, mostly too high, which misses, and is no better than guessing one value for all (rev-vdW-DF2 was 50% off, and misses). The worst was four times too high, in a perfect layer that left its fragments no free site, and 3 more layers gave no value. The 10 chances that a precursor reacts at a collision were 4.2 decades off, too high in 8, which misses, and is no better than guessing one value for all (rev-vdW-DF2 was 4.0 decades off, too high in 8, and misses). About half of those references are our estimates from the dose that saturates a face, whereas the calculation is for its best site. The 12 chances that H₂ or CH₄ reacts at a collision with a metal were 1.6 decades off, too high in 12, which passes (rev-vdW-DF2 was 1.0 decades off, too high in 10, and passes). The 43 full layers' densities were 27% off, which misses. On metals the outcome was right for 42 of 43 molecules that react on heating, and 18 of 27 that leave whole, which misses. Another 5 of its slowest cases hadn't ended. No rate was checked for a precursor of Mo, Ru or Hf, on a native oxide, or for any precursor on a layer.", "The layer is one packing in a small periodic cell, on an ideal slab, and a missing molecule repeats in every cell. A real layer has a range of gaps, and boundaries and dirt, and can spread aside to make room. A co-reactant can also change it, as by hydrolysing a silane's remaining ligands. So these numbers don't say whether a real film grows. No barrier in a layer has been checked against a measurement.", "Forty cases on layers were searched again, from another seed and with twice the effort. In r²SCAN+rVV10, 76 bound states moved by 0.06 eV on average (5% of the binding), and three were lower by 0.2 to 0.9 eV. 126 reactions' tops moved by 0.15 eV (13% of their mean distance from the gas's level): 12 were lower by 0.2 to 1.3 eV, and 14 higher by 0.2 to 1.0. So the fastest rate at 250 °C moved over a hundredfold on 17 of 75 faces. Both searches share their potentials and their rules for sites, and can miss the same path.", "Outside the rates, energies are electronic ones, extrapolated to no smearing, with no zero-point, thermal or entropy terms and no spin–orbit coupling. They hold for this slab and coverage, and the slab's size wasn't varied for this case.", "These are calculated steps on ideal slabs, and no forecast of whether or where a film grows, even where the methods agree. A rule that we built on such steps called 22 of 50 published cases of selective deposition rightly (44%), where always saying “no selectivity” gets 25."], "on_the_full_layer": {"the_layer_alone": {"room_above_the_roomiest_site_Å": 3.5, "gap_eV": {"r²SCAN+rVV10": 1.34, "HSE06-D3(BJ)": 2.43}, "band_edges_from_the_vacuum_eV": {"r²SCAN+rVV10": {"highest_filled": -5.0, "lowest_empty": -3.66}, "HSE06-D3(BJ)": {"highest_filled": -5.66, "lowest_empty": -3.23}}, "dipole_e_Å": 1.05}, "binding": {"value": {"quantity": "adsorption energy of the whole precursor, which is negative where it binds", "eV": {"r²SCAN+rVV10": -0.82, "HSE06-D3(BJ)": -0.89, "optB88-vdW": -1.04, "rev-vdW-DF2": -0.7}, "agreement": "The slab's 4 methods with dispersion agree on the sign, and span 0.34 eV, or 41% of r²SCAN+rVV10's value."}, "held_by": "no bond or hydrogen bond, going by distances", "shortest_distances_Å": {"its H to an inhibitor's N": 2.47}, "height_of_its_Ru_above_the_undisturbed_layer's_highest_heavy_atom_Å": 0.9, "bader_charge_of_the_bound_molecule_e": 0.0}, "reactions": [{"sort": "exchange of its EtCp with the face's O–H", "equation": "O–H* + Ru(EtCp)₂ → O–Ru(EtCp)* + EtCpH"}, {"sort": "an attack across the Si–O bond that anchors the inhibitor", "equation": "O–[C₄H₁₂NSi]* + Ru(EtCp)₂ → O–Ru(EtCp)* + [C₄H₁₂NSi]EtCp*", "outcome": "DFT converged a saddle, which in the learned potential leads from the whole precursor to the products. On the way in between the inhibitors, the potential found no hump that lay above both its own top of the reaction and a level 1.1 eV under the gas.", "values": [{"quantity": "energy of the saddle, from the layer and the gas apart", "eV": {"r²SCAN+rVV10": 2.63, "HSE06-D3(BJ)": 2.75, "optB88-vdW": 2.24, "rev-vdW-DF2": 2.66}, "agreement": "The slab's 4 methods with dispersion agree on the sign, and span 0.51 eV, or 19% of r²SCAN+rVV10's value."}, {"quantity": "barrier, from the bound precursor to the saddle", "eV": {"r²SCAN+rVV10": 3.45, "HSE06-D3(BJ)": 3.65, "optB88-vdW": 3.27, "rev-vdW-DF2": 3.36}, "agreement": "The slab's 4 methods with dispersion span 0.38 eV, or 11% of r²SCAN+rVV10's value."}, {"quantity": "reaction energy with all the products on the surface, from the layer and the gas apart", "eV": {"r²SCAN+rVV10": 1.73, "HSE06-D3(BJ)": 1.91, "optB88-vdW": 1.29, "rev-vdW-DF2": 1.77}, "agreement": "The slab's 4 methods with dispersion agree on the sign, and span 0.62 eV, or 36% of r²SCAN+rVV10's value."}], "states": [{"state": "the reaction's top", "energy_eV": 2.63, "lengths_Å": {"Si133–C170": 1.96, "Ru169–O113": 2.18, "Si133–O113": 2.17, "Ru169–C170": 2.73, "Ru169–C171": 2.23, "Ru169–C174": 2.13, "Ru169–C175": 2.25, "Ru169–C176": 2.47}, "height_of_its_Ru_above_the_undisturbed_layer's_highest_heavy_atom_Å": -1.4, "bonded_neighbours_Å": {"O113": "Ti100 1.80, Si133 2.17, Ru169 2.18", "Si133": "N143 1.88, C134 1.89, C138 1.90, C170 1.96, O113 2.17", "Ru169": "9 C at 2.13 to 2.47, O113 2.18", "C170": "H177 1.11, C176 1.49, C171 1.51, Si133 1.96"}, "bader_charges_e": {"O113": -1.17, "Si133": 2.94, "Ru169": 0.86, "C170": -0.53}, "gap_eV": {"r²SCAN+rVV10": 1.32, "HSE06-D3(BJ)": 2.34}, "dipole_e_Å": 1.52}, {"state": "the products on the surface", "energy_eV": 1.73, "lengths_Å": {"Si133–C170": 1.89, "Ru169–O113": 2.09, "Si133–O113": 3.27, "Ru169–C170": 2.82, "Ru169–C171": 2.25, "Ru169–C174": 2.12, "Ru169–C175": 2.18, "Ru169–C176": 2.34}, "height_of_its_Ru_above_the_undisturbed_layer's_highest_heavy_atom_Å": -1.5, "bonded_neighbours_Å": {"O113": "Ti100 1.71, Ru169 2.09", "Si133": "N143 1.80, C134 1.86, C138 1.89, C170 1.89", "Ru169": "O113 2.09, 9 C at 2.12 to 2.34", "C170": "H177 1.12, C176 1.52, C171 1.53, Si133 1.89"}, "bader_charges_e": {"O113": -1.02, "Si133": 2.97, "Ru169": 0.91, "C170": -0.64}, "gap_eV": {"r²SCAN+rVV10": 1.55, "HSE06-D3(BJ)": 2.59}, "dipole_e_Å": 1.74}]}], "not_searched": ["The clean face's reaction Ru(EtCp)₂ → Ru(EtCp)* + EtCp* wasn't searched here."], "rates": {"celsius": [150, 250, 350], "gas_pressure_Pa": 10, "log10_collisions_with_a_site_per_second": [4.2, 4.1, 4.1], "the_whole_molecule": {"vibrations": "estimated", "entropy_of_adsorption_J_per_mol_K_at_250_C_and_1_bar": -198, "desorption": {"log10_prefactor_per_second_at_250_C": 18.2, "arrhenius_activation_energy_eV_at_250_C": {"r²SCAN+rVV10": 0.71, "rev-vdW-DF2": 0.59, "optB88-vdW": 0.92, "HSE06-D3(BJ)": 0.78}, "log10_rate_constant_per_second": {"r²SCAN+rVV10": [9.8, 11.4, 12.5], "rev-vdW-DF2": [11.2, 12.6, "at once"], "optB88-vdW": [7.2, 9.3, 10.8], "HSE06-D3(BJ)": [8.9, 10.7, 11.9], "spread": [4.0, 3.3, null]}}, "log10_share_of_sites_taken_if_it_did_not_react": {"r²SCAN+rVV10": [-5.6, -7.3, -8.4], "rev-vdW-DF2": [-7.0, -8.4, -9.4], "optB88-vdW": [-3.0, -5.2, -6.7], "HSE06-D3(BJ)": [-4.7, -6.6, -7.8], "spread": [4.0, 3.2, 2.7]}}, "reactions": [{"equation": "O–H* + Ru(EtCp)₂ → O–Ru(EtCp)* + EtCpH"}, {"equation": "O–[C₄H₁₂NSi]* + Ru(EtCp)₂ → O–Ru(EtCp)* + [C₄H₁₂NSi]EtCp*, where the inhibitor's group is in square brackets", "note": "By r²SCAN+rVV10 at 150 °C its product mostly falls back, so its rate rests on the assumed further step, and would be higher if that is quicker.", "vibrations": "estimated", "over_its_transition_state_from_the_bound_molecule": {"log10_prefactor_per_second_at_250_C": 12.3, "log10_rate_constant_per_second": {"r²SCAN+rVV10": [-28.5, -20.7, -15.4], "rev-vdW-DF2": [-27.4, -19.8, -14.7], "optB88-vdW": [-26.4, -19.0, -14.0], "HSE06-D3(BJ)": [-30.8, -22.6, -17.0], "spread": [4.4, 3.6, 3.0]}}, "log10_rate_per_site_per_second_if_it_were_the_only_reaction": {"r²SCAN+rVV10": [-36.9, -32.8, -30.0], "rev-vdW-DF2": [-37.3, -33.1, -30.2], "optB88-vdW": [-31.6, -28.5, -26.4], "HSE06-D3(BJ)": [-39.0, -34.5, -31.4], "spread": [7.4, 6.0, 5.0]}}]}}, "on_the_layer_with_one_molecule_missing": {"the_layer_alone": {"room_above_the_roomiest_site_Å": 5.4, "gap_eV": {"r²SCAN+rVV10": 1.35, "HSE06-D3(BJ)": 2.41}, "band_edges_from_the_vacuum_eV": {"r²SCAN+rVV10": {"highest_filled": -5.18, "lowest_empty": -3.83}, "HSE06-D3(BJ)": {"highest_filled": -5.81, "lowest_empty": -3.39}}, "dipole_e_Å": 0.92}, "binding": {"value": {"quantity": "adsorption energy of the whole precursor, which is negative where it binds", "eV": {"r²SCAN+rVV10": -1.01, "HSE06-D3(BJ)": -1.16, "optB88-vdW": -1.27, "rev-vdW-DF2": -0.9}, "agreement": "The slab's 4 methods with dispersion agree on the sign, and span 0.37 eV, or 37% of r²SCAN+rVV10's value."}, "held_by": "no bond or hydrogen bond, going by distances", "shortest_distances_Å": {"its Ru to the face's H": 2.63}, "height_of_its_Ru_above_the_undisturbed_layer's_highest_heavy_atom_Å": 0.4, "bader_charge_of_the_bound_molecule_e": 0.06}, "reactions": [{"sort": "exchange of its EtCp with the face's O–H", "equation": "O–H* + Ru(EtCp)₂ → O–Ru(EtCp)* + EtCpH"}, {"sort": "an attack across the Si–O bond that anchors the inhibitor", "equation": "O–[C₄H₁₂NSi]* + Ru(EtCp)₂ → O–Ru(EtCp)* + [C₄H₁₂NSi]EtCp*", "outcome": "DFT converged a saddle. On the way in between the inhibitors, the potential found no hump that lay above both its own top of the reaction and a level 1.1 eV under the gas.", "doubts": ["Some of these results are doubtful; see the notes after them."], "values": [{"quantity": "energy of the saddle, from the layer and the gas apart", "eV": {"r²SCAN+rVV10": 2.66, "HSE06-D3(BJ)": 2.63, "optB88-vdW": 2.24, "rev-vdW-DF2": 2.67}, "agreement": "The slab's 4 methods with dispersion agree on the sign, and span 0.43 eV, or 16% of r²SCAN+rVV10's value."}, {"quantity": "barrier, from the bound precursor to the saddle", "eV": {"r²SCAN+rVV10": 3.67, "HSE06-D3(BJ)": 3.79, "optB88-vdW": 3.51, "rev-vdW-DF2": 3.57}, "agreement": "The slab's 4 methods with dispersion span 0.28 eV, or 8% of r²SCAN+rVV10's value."}, {"quantity": "reaction energy with all the products on the surface, from the layer and the gas apart", "eV": {"r²SCAN+rVV10": 1.99, "HSE06-D3(BJ)": 1.99, "optB88-vdW": 1.51, "rev-vdW-DF2": 1.97}, "agreement": "The slab's 4 methods with dispersion agree on the sign, and span 0.48 eV, or 24% of r²SCAN+rVV10's value."}], "states": [{"state": "the reaction's top", "energy_eV": 2.66, "lengths_Å": {"Si134–C153": 2.24, "Ru152–O114": 2.61, "Si134–O114": 1.75, "Ru152–C153": 2.5, "Ru152–C154": 2.34, "Ru152–C157": 2.21, "Ru152–C158": 2.14, "Ru152–C159": 2.2}, "height_of_its_Ru_above_the_undisturbed_layer's_highest_heavy_atom_Å": -0.4, "other_changes_among_the_surface's_own_bonds": "Ti67–N126 parted", "bonded_neighbours_Å": {"O114": "Si134 1.75, Ti100 1.83", "Si134": "O114 1.75, C135 1.87, C139 1.93, C153 2.24, N144 1.92", "Ru152": "10 C at 2.12 to 2.50", "C153": "H160 1.09, C154 1.47, C159 1.48, Si134 2.24, Ru152 2.50"}, "bader_charges_e": {"O114": -1.33, "Si134": 2.95, "Ru152": 0.77, "C153": -0.39}, "gap_eV": {"r²SCAN+rVV10": 1.11, "HSE06-D3(BJ)": 2.12}, "dipole_e_Å": 1.24}, {"state": "the products on the surface", "energy_eV": 1.99, "lengths_Å": {"Si134–C153": 1.92, "Ru152–O114": 2.06, "Si134–O114": 2.83, "Ru152–C153": 2.77, "Ru152–C154": 2.33, "Ru152–C157": 2.2, "Ru152–C158": 2.12, "Ru152–C159": 2.18}, "height_of_its_Ru_above_the_undisturbed_layer's_highest_heavy_atom_Å": -0.9, "other_changes_among_the_surface's_own_bonds": "Ti67–N126 parted", "bonded_neighbours_Å": {"O114": "Ti100 1.71, Ru152 2.06", "Si134": "N144 1.81, C135 1.86, C139 1.88, C153 1.92", "Ru152": "O114 2.06, 9 C at 2.12 to 2.33", "C153": "H160 1.11, C159 1.52, C154 1.53, Si134 1.92"}, "bader_charges_e": {"O114": -1.03, "Si134": 2.96, "Ru152": 0.92, "C153": -0.63}, "gap_eV": {"r²SCAN+rVV10": 1.51, "HSE06-D3(BJ)": 2.53}, "dipole_e_Å": 1.52}], "notes_on_the_results": {"doubts": ["Its saddle wasn't followed down to the reactants and the products."]}}], "not_searched": ["The clean face's reaction Ru(EtCp)₂ → Ru(EtCp)* + EtCp* wasn't searched here."], "rates": {"celsius": [150, 250, 350], "gas_pressure_Pa": 10, "log10_collisions_with_a_site_per_second": [4.2, 4.1, 4.1], "the_whole_molecule": {"vibrations": "estimated", "entropy_of_adsorption_J_per_mol_K_at_250_C_and_1_bar": -198, "desorption": {"log10_prefactor_per_second_at_250_C": 18.2, "arrhenius_activation_energy_eV_at_250_C": {"r²SCAN+rVV10": 0.9, "rev-vdW-DF2": 0.79, "optB88-vdW": 1.16, "HSE06-D3(BJ)": 1.05}, "log10_rate_constant_per_second": {"r²SCAN+rVV10": [7.5, 9.6, 11.0], "rev-vdW-DF2": [8.8, 10.7, 11.9], "optB88-vdW": [4.4, 7.1, 8.9], "HSE06-D3(BJ)": [5.7, 8.1, 9.7], "spread": [4.4, 3.6, 3.0]}}, "log10_share_of_sites_taken_if_it_did_not_react": {"r²SCAN+rVV10": [-3.4, -5.5, -6.9], "rev-vdW-DF2": [-4.7, -6.5, -7.8], "optB88-vdW": [-0.5, -3.0, -4.8], "HSE06-D3(BJ)": [-1.6, -4.0, -5.7], "spread": [4.2, 3.5, 3.0]}}, "reactions": [{"equation": "O–H* + Ru(EtCp)₂ → O–Ru(EtCp)* + EtCpH"}, {"equation": "O–[C₄H₁₂NSi]* + Ru(EtCp)₂ → O–Ru(EtCp)* + [C₄H₁₂NSi]EtCp*, where the inhibitor's group is in square brackets", "note": "By r²SCAN+rVV10 at 150 °C its product mostly falls back, so its rate rests on the assumed further step, and would be higher if that is quicker.", "vibrations": "estimated", "over_its_transition_state_from_the_bound_molecule": {"log10_prefactor_per_second_at_250_C": 12.2, "log10_rate_constant_per_second": {"r²SCAN+rVV10": [-31.2, -22.9, -17.3], "rev-vdW-DF2": [-30.1, -22.0, -16.5], "optB88-vdW": [-29.3, -21.4, -16.0], "HSE06-D3(BJ)": [-32.7, -24.1, -18.3], "spread": [3.4, 2.7, 2.3]}}, "log10_rate_per_site_per_second_if_it_were_the_only_reaction": {"r²SCAN+rVV10": [-39.9, -35.2, -32.0], "rev-vdW-DF2": [-39.8, -35.1, -31.9], "optB88-vdW": [-34.5, -30.7, -28.2], "HSE06-D3(BJ)": [-40.0, -35.3, -32.1], "spread": [5.5, 4.6, 3.9]}}]}}, "notes_on_the_results": {"doubts": ["This is one patch of 1.5 nm² of one glass, whose sites differ from each other and from other patches'. It has a hollow about 5 Å deep. In r²SCAN+rVV10 its three water molecules gain 1.35, 1.05 and 0.44 eV in turn, so the last is too weakly bound to stay even in moist air, and the second would probably desorb in a hot, dry reactor."]}, "run_times": ["annealing of the layer with the learned potential PET-MAD and D3(BJ), 2 runs (151 to 168 atoms): 667 to 704 s each on 16 vCPUs (AMD EPYC).", "search for the precursor's poses on the layer with the learned potential PET-MAD and D3(BJ), 2 runs (184 to 201 atoms): 1,085 to 1,149 s each on 16 vCPUs (Intel Xeon).", "search for the precursor's reaction in the layer with the learned potential PET-MAD and D3(BJ), 4 runs (184 to 201 atoms): 3,437 to 4,123 s each on 16 vCPUs (AMD EPYC, Intel Xeon).", "r²SCAN+rVV10 relaxation of a molecule in the DFT code, with the learned potential PET-MAD choosing the steps, 2 runs (33 atoms): 48 to 336 s each on 16 vCPUs (AMD EPYC).", "r²SCAN+rVV10 single point of a molecule in the DFT code, with a search for lower electronic states (33 atoms): 36 s on 16 vCPUs (AMD EPYC).", "r²SCAN+rVV10 relaxation, with the learned potential PET-MAD choosing the steps, 20 runs (151 to 201 atoms): 42 to 2,145 s each on 16 vCPUs (AMD EPYC, Intel Xeon).", "anneals by molecular dynamics, and relaxations with a learned potential, and not DFT, 8 runs (184 to 201 atoms): 62 to 181 s each on one shared H100.", "r²SCAN+rVV10 single point, with a search for lower electronic states, 15 runs (151 to 201 atoms): 143 to 2,042 s each on 16 vCPUs (AMD EPYC, Intel Xeon).", "r²SCAN+rVV10 search for a saddle in the DFT code, with the learned potential PET-MAD choosing the steps, 5 runs (184 to 201 atoms): 266 to 2,289 s each on 16 vCPUs (AMD EPYC, Intel Xeon).", "r²SCAN+rVV10 relaxation of a molecule in the DFT code, with the learned potential PET-MAD choosing the steps (17 atoms): 26 s on 8 vCPUs (AMD EPYC).", "r²SCAN+rVV10 single point of a molecule in the DFT code, with a search for lower electronic states (17 atoms): 52 s on 8 vCPUs (AMD EPYC).", "rev-vdW-DF2 single point, with a search for lower electronic states, 3 runs (151 to 168 atoms): 88 to 97 s each on 16 vCPUs (AMD EPYC).", "optB88-vdW single point, with a search for lower electronic states, 3 runs (151 to 168 atoms): 108 to 202 s each on 16 vCPUs (AMD EPYC, Intel Xeon).", "HSE06-D3(BJ) single point, with a search for lower electronic states, 2 runs (151 to 168 atoms): 20 to 21 s each on one H200.", "rev-vdW-DF2 single point of a molecule in the DFT code, with a search for lower electronic states (33 atoms): 32 s on 16 vCPUs (AMD EPYC).", "optB88-vdW single point of a molecule in the DFT code, with a search for lower electronic states (33 atoms): 22 s on 16 vCPUs (AMD EPYC).", "HSE06-D3(BJ) single point of a molecule in the DFT code, with a search for lower electronic states (33 atoms): 10 s on one H200.", "rev-vdW-DF2 single point of a molecule in the DFT code, with a search for lower electronic states (17 atoms): 24 s on 8 vCPUs (AMD EPYC).", "optB88-vdW single point of a molecule in the DFT code, with a search for lower electronic states (17 atoms): 18 s on 8 vCPUs (AMD EPYC).", "HSE06-D3(BJ) single point of a molecule in the DFT code, with a search for lower electronic states (17 atoms): 34 s on 8 vCPUs (AMD EPYC).", "rev-vdW-DF2 single points on 6 structures in the DFT code, with a search for lower electronic states, 2 runs (184 to 201 atoms): 634 to 1,396 s each on 16 vCPUs (Intel Xeon).", "optB88-vdW single points on 6 structures in the DFT code, with a search for lower electronic states, 2 runs (184 to 201 atoms): 412 to 467 s each on 16 vCPUs (AMD EPYC).", "HSE06-D3(BJ) single points on 6 structures in the DFT code, with a search for lower electronic states (201 atoms): 155 s on one H100.", "HSE06-D3(BJ) single point, with a search for lower electronic states (151 atoms): 22 s on one H100.", "HSE06-D3(BJ) single points on 6 structures in the DFT code, with a search for lower electronic states (184 atoms): 2,911 s on 16 vCPUs (AMD EPYC)."]}